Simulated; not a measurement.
{"formula": "K3NaRe2O9", "space_group": "P6_3/mmc", "property": "band gap", "method": {"name": "HSE06, without phonons or spin–orbit coupling, but for the values that name the coupling", "program": "dft", "known_error": "In our tests on 25 oxides of early transition metals to which it gave 2 to 4 eV, HSE06 missed the measured gap, mostly an edge of absorption, by 0.4 eV on average, and was usually too wide."}, "notes": ["The change that spin–orbit coupling makes to the gap is from HSE06 made self-consistent with it."], "structure": {"cell": {"a": 5.997, "c": 14.309}, "sites": [["K", "2b", 0, 0, 0.25], ["K", "4f", "1/3", "2/3", 0.1155], ["Na", "2a", 0, 0, 0], ["Re", "4f", "1/3", "2/3", 0.6488], ["O", "6h", 0.5298, 0.0596, 0.25], ["O", "12k", 0.1819, 0.3638, 0.5935]], "relaxed_in": "r²SCAN", "starting_structure": "a calculated one from the Materials Project"}, "values": {"band_gap_eV": 3.44, "gap_type": "direct", "valence_top_at": "Γ", "conduction_bottom_at": "Γ", "least_direct_gap_eV": 3.44, "band_gap_with_spin_orbit_eV": 3.36, "least_direct_gap_with_spin_orbit_eV": 3.36}, "ground_state": {"method": "r²SCAN", "program": "dft", "energy_above_hull_meV_per_atom": 0, "band_gap_eV": 2.31, "band_gap_with_spin_orbit_eV": 2.23, "magnetic_order": "none"}, "run_times": {"this_property": ["HSE06 single point with band energies (30 atoms, 32 k-points, bands at 2 k-points): 50 s on 16 vCPUs (AMD EPYC).", "HSE06 single point (30 atoms, 18 k-points): 18 s on 16 vCPUs (AMD EPYC).", "HSE06+SOC single point (30 atoms, 18 k-points): 80 s on 32 vCPUs (AMD EPYC).", "Together these used 61 vCPU-minutes."]}}